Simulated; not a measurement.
{"film": "organosilicate glass (SiCOH) with two methyl groups to three Si", "gas": "H₂O", "method": "Plane-wave PAW DFT in VASP 6.6.1, at Γ, in fixed periodic cells with one neutral molecule or atom of the gas. The learned potential PET-MAD-S 1.6, with D3, proposed the sites and paths, and chose the optimiser's steps. Any structure here was then relaxed on r²SCAN+rVV10's own forces, with a cutoff of 400 eV and VASP's standard PAW datasets for most non-metals. Those settings also gave the vibrations, and leave multiple bonds such as N₂'s about 1% too long. Energies are single points at those structures, with more accurate datasets and a cutoff of 600 eV, in r²SCAN+rVV10, rev-vdW-DF2, PBE0-D3(BJ) and r²SCAN. The last lacks long-range dispersion, and any of them may prefer another site or path than the first's. Spin is assumed to be absent. Energies have no zero-point or thermal term, unless they say so.", "cells": "The film is modelled by 5 periodic cells, with no surface, which were chosen from 12 for a low energy and a wide gap. Each was built from chosen groups, with no dangling bond, by Wooten, Winer and Weaire's bond switching on our own rough springs, at a chosen 1.45 g/cm³, so its chemistry is assumed, and a deposited film has more defects. The learned potential PET-MAD-S 1.6 then relaxed each, with or without a brief anneal, and kept whichever of 50 or more local disturbances lowered it, and r²SCAN+rVV10 relaxed it to zero stress. This case tried 5 of them, with their atoms relaxed again in VASP.", "check_against_measurements": "This case has no verdict of its own. r²SCAN+rVV10's medians, with zero-point energy, were compared with measurements by marks that were set beforehand. For He, Ne, H₂, O₂, Ar and N₂ in plain, melt-quenched amorphous SiO₂ they're 0.07 eV from silica glass's heats of solution on average, and five bind too strongly. That passes the mark of 0.1 eV, but is 64% of their mean size, so it shows little more than that they're small. SiO₂ of ordinary density that was built by bond switching does the same.", "known_errors": "These are in r²SCAN+rVV10, with percentages of the values' mean size. A case's cells scatter by 0.12 eV (33%) on average, as a standard deviation, so a median of five is itself rough. In cells of 22 films, nearly all of light elements, eight k-points, relaxing at the final settings, or single points in a second code (our DFT code) each moved the value by at most 0.006 eV (under 2%) on average, as did eight copies of the cell with one molecule, in the learned potential. A harder search from another seed found a site more than 0.05 eV lower in 1 of 30 cells, by 0.38 eV (57% of that one).", "film_alone": {"atoms_in_a_cell": {"Si": 27, "C": 18, "O": 45, "H": 54}, "density_g_per_cm3": 1.61, "median_gap_at_Γ_eV": {"r²SCAN+rVV10": 6.12, "rev-vdW-DF2": 5.34, "PBE0-D3(BJ)": 7.88, "r²SCAN": 6.26}}, "definitions": "A cell's energy of solution is that of moving one molecule or atom from the vacuum to the lowest site found in that cell, and is negative where it binds. The gas has to stay whole, with no new covalent bond, though it may bind to a metal's ion, and H₂O, NH₃, HF and H₂ to any cation. The potential relaxed it from dozens of starts in each cell, and r²SCAN+rVV10 from the lowest few of those. A real film also has rare sites that cells so small lack, which could hold the first of a gas more tightly. The gas's vibrations are harmonic, with the film held. One whose force constant is negative or under 0.05 eV/Å² is listed as soft, and is raised to that wherever it's used. The film's strain energy is that of its atoms as they stand, with the gas taken away, minus the relaxed film's. Two of the film's atoms count as bonded up to 0.33 Å beyond their covalent radii's sum, but not a metal to a metal, Si or Ge, nor two cations that only share an edge. A bond is listed as broken or made only if their distance also changes by more than 0.5 Å.", "cells_with_a_value": 5, "free_gas_in_r²SCAN+rVV10": {"bonds_Å": [0.964, 0.965], "wavenumbers_per_cm": [1610, 3790, 3910]}, "median_energy_of_solution_eV": {"r²SCAN+rVV10": -0.52, "rev-vdW-DF2": -0.44, "PBE0-D3(BJ)": -0.44, "r²SCAN": -0.33}, "methods_with_dispersion_agree": {"on_the_sign": true, "spread_eV": 0.08, "as_a_percent_of_r²SCAN+rVV10's": 15}, "r²SCAN+rVV10's_median_with_the_gas's_zero-point_energy_eV": -0.42, "by_cell": {"cell 1": {"energy_above_the_free_gas_eV": {"r²SCAN+rVV10": -0.5, "rev-vdW-DF2": -0.44, "PBE0-D3(BJ)": -0.43, "r²SCAN": -0.33}, "r²SCAN+rVV10": {"zero-point_energy_above_the_free_gas's_eV": 0.08, "gas's_wavenumbers_per_cm": [80, 100, 160, 270, 410, 510, 1630, 3700, 3780], "gas's_bonds_Å": [0.97, 0.971], "nearest_contacts_Å": "H···O 2.15, H···O 2.18, O···H 2.27, O···H 2.53, H···O 2.64, H···H 2.68", "gas's_Bader_charge": -0.01, "from_its_centre_to_the_untouched_film's_nearest_atom_Å": 1.96, "film's_largest_move_Å": "H 0.43", "film's_strain_energy_eV": 0.06, "film's_bonds_changed": "none", "gas's_atoms_from_its_centre_Å": "O 0.03 0.01 0.06; H -0.61 -0.66 -0.22; H 0.20 0.52 -0.75", "film's_atoms_within_4_Å_of_that_centre": "H -1.00 1.89 0.82; H 1.97 1.09 1.28; H 2.72 -0.37 -0.91; O 0.48 0.37 -2.87; H -1.41 -1.30 2.38; O 0.39 -2.16 -2.15; O -2.06 -1.98 -1.19; H 2.54 -1.91 0.64; Si 1.34 -1.02 -2.82; C -1.68 2.74 0.89; H -2.16 0.29 2.57; H -3.36 -0.11 0.78; C 2.88 1.68 1.14; H -0.70 -0.10 3.47; O 1.45 3.12 -0.86; C -1.64 -0.51 3.10; C 2.91 -0.75 -1.92; Si -1.12 -2.75 -2.29; H 3.57 1.11 0.52; H 1.89 -3.26 -0.29; H -2.57 2.42 1.44; C 2.40 -2.99 0.64; H 1.72 -3.23 1.46"}}, "cell 2": {"energy_above_the_free_gas_eV": {"r²SCAN+rVV10": -0.54, "rev-vdW-DF2": -0.51, "PBE0-D3(BJ)": -0.5, "r²SCAN": -0.4}, "r²SCAN+rVV10": {"zero-point_energy_above_the_free_gas's_eV": 0.08, "gas's_wavenumbers_per_cm": [60, 100, 130, 350, 440, 480, 1640, 3690, 3770], "gas's_bonds_Å": [0.97, 0.971], "nearest_contacts_Å": "H···O 2.05, H···O 2.13, O···H 2.53, H···H 2.54, H···H 2.70, H···O 2.82", "gas's_Bader_charge": -0.01, "from_its_centre_to_the_untouched_film's_nearest_atom_Å": 2.63, "film's_largest_move_Å": "H 0.36", "film's_strain_energy_eV": 0.03, "film's_bonds_changed": "none", "gas's_atoms_from_its_centre_Å": "O 0.00 -0.07 0.00; H 0.75 0.55 -0.09; H -0.78 0.51 0.03", "film's_atoms_within_4_Å_of_that_centre": "H -0.91 -2.06 -1.25; H 1.18 0.59 2.41; O 2.27 1.84 -0.58; H 1.65 -0.43 -2.45; O -1.88 2.33 0.00; H 1.29 -2.69 -0.78; H -2.06 -0.20 2.52; O 0.49 3.26 0.65; C -1.65 -2.85 -1.43; H -0.93 1.91 -2.89; Si -1.09 3.34 1.02; H 2.92 -2.01 -0.97; H -2.58 -2.53 -0.95; C 2.52 0.13 -2.81; Si 1.72 3.35 -0.37; C 1.40 0.98 3.41; Si 3.39 1.02 -1.46; H -0.42 -2.47 2.90; H -3.41 0.60 1.68; C 2.34 -2.94 -0.97; Si -2.76 2.44 -1.37; O -1.27 2.77 2.53; C -2.93 0.45 2.66"}}, "cell 3": {"energy_above_the_free_gas_eV": {"r²SCAN+rVV10": -0.47, "rev-vdW-DF2": -0.38, "PBE0-D3(BJ)": -0.39, "r²SCAN": -0.3}, "r²SCAN+rVV10": {"zero-point_energy_above_the_free_gas's_eV": 0.08, "gas's_wavenumbers_per_cm": [80, 130, 130, 320, 400, 460, 1590, 3700, 3800], "gas's_bonds_Å": [0.969, 0.97], "nearest_contacts_Å": "H···O 2.07, H···O 2.10, H···H 2.75, H···H 2.75, H···H 2.93, H···Si 2.97", "gas's_Bader_charge": -0.02, "from_its_centre_to_the_untouched_film's_nearest_atom_Å": 2.92, "film's_largest_move_Å": "H 1.16", "film's_strain_energy_eV": 0.09, "film's_bonds_changed": "none", "gas's_atoms_from_its_centre_Å": "O -0.03 0.04 0.04; H -0.18 -0.14 -0.90; H 0.67 -0.56 0.32", "film's_atoms_within_4_Å_of_that_centre": "H -2.82 0.03 -0.17; O -1.16 0.49 -2.62; O 2.55 -1.41 0.71; H -0.94 -1.51 2.57; O 0.72 2.51 1.86; O 2.03 2.55 -0.48; O -1.85 2.51 1.14; O 2.40 0.58 -2.26; H -0.27 -2.47 -2.36; O 2.88 1.07 1.54; Si 2.15 2.44 1.12; Si -0.97 2.10 -2.71; O -1.75 2.79 -1.48; Si 2.06 2.17 -2.05; C -3.55 0.84 -0.31; O 1.30 -3.38 -0.63; O 0.60 2.45 -2.68; Si -2.73 2.46 -0.22; Si 2.70 -2.62 -0.38; Si 3.67 -0.22 0.97; Si -0.73 3.17 2.08; Si -1.72 -0.81 -3.45"}}, "cell 4": {"energy_above_the_free_gas_eV": {"r²SCAN+rVV10": -0.52, "rev-vdW-DF2": -0.43, "PBE0-D3(BJ)": -0.44, "r²SCAN": -0.33}, "r²SCAN+rVV10": {"zero-point_energy_above_the_free_gas's_eV": 0.1, "gas's_wavenumbers_per_cm": [110, 140, 190, 390, 430, 530, 1640, 3670, 3760], "gas's_bonds_Å": [0.97, 0.971], "nearest_contacts_Å": "H···O 1.88, H···O 1.98, H···H 2.46, H···H 2.62, H···Si 2.88, H···O 2.91", "gas's_Bader_charge": -0.02, "from_its_centre_to_the_untouched_film's_nearest_atom_Å": 2.23, "film's_largest_move_Å": "H 0.36", "film's_strain_energy_eV": 0.07, "film's_bonds_changed": "none", "gas's_atoms_from_its_centre_Å": "O -0.05 0.03 0.03; H 0.83 0.40 -0.15; H -0.02 -0.89 -0.29", "film's_atoms_within_4_Å_of_that_centre": "H -1.92 -0.02 -1.57; H -1.36 -1.26 1.93; O -0.11 -2.67 -0.87; O 2.45 1.53 -0.13; O 1.17 0.35 2.92; O -0.49 2.62 -1.73; O -1.27 1.41 2.61; O 0.86 2.65 1.69; C -2.65 0.77 -1.80; Si -2.01 2.38 -1.21; O -2.10 2.58 0.38; Si 0.29 1.72 2.90; Si 2.00 2.93 0.60; C -1.54 -2.26 2.35; O 1.00 -3.23 1.46; H 3.30 -1.05 -1.48; Si 0.91 -3.68 -0.08; Si -2.52 2.18 1.90; H -3.59 0.51 -1.31; Si -1.00 -2.99 -2.22; H -2.05 -2.86 1.59; H -3.69 0.10 1.42; O -0.51 -2.02 -3.38"}}, "cell 5": {"energy_above_the_free_gas_eV": {"r²SCAN+rVV10": -0.58, "rev-vdW-DF2": -0.54, "PBE0-D3(BJ)": -0.54, "r²SCAN": -0.43}, "r²SCAN+rVV10": {"zero-point_energy_above_the_free_gas's_eV": 0.06, "gas's_wavenumbers_per_cm": [50, 90, 100, 250, 280, 440, 1610, 3700, 3830], "gas's_bonds_Å": [0.967, 0.972], "nearest_contacts_Å": "H···O 2.10, H···H 2.46, O···H 2.69, O···H 2.73, H···H 2.74, H···O 2.76", "gas's_Bader_charge": -0.01, "from_its_centre_to_the_untouched_film's_nearest_atom_Å": 2.75, "film's_largest_move_Å": "H 0.21", "film's_strain_energy_eV": 0.03, "film's_bonds_changed": "none", "gas's_atoms_from_its_centre_Å": "O -0.01 -0.01 -0.06; H -0.51 -0.42 0.66; H 0.59 0.61 0.37", "film's_atoms_within_4_Å_of_that_centre": "H 1.36 -2.03 -1.19; H -1.96 1.73 -0.84; H -1.19 -0.98 -2.39; O -1.57 -1.73 1.91; H -0.30 3.20 0.51; H -0.04 1.74 -2.76; H 1.45 2.90 0.66; O -3.11 0.25 1.32; O 0.75 -2.87 1.72; O 2.84 -1.36 1.48; H 0.18 3.10 -1.65; C 2.02 -2.83 -0.83; O 1.98 0.71 2.93; O 2.84 1.59 -1.54; Si 2.19 -2.74 0.99; C -2.91 2.25 -0.67; C 0.63 3.57 0.96; C 0.47 2.70 -2.62; C -2.12 -1.14 -2.94; H -2.88 -0.49 -2.49; O 3.56 1.13 0.93; Si -3.08 -1.17 2.08; Si -0.72 -3.05 2.32; Si 3.27 0.07 2.13"}}}, "run_times": ["r²SCAN+rVV10 relaxation and vibrations of the free gas, in VASP (3 atoms): 507 s on 16 vCPUs (Intel Xeon).", "single points in r²SCAN+rVV10, then rev-vdW-DF2, then r²SCAN, then PBE0-D3(BJ), in VASP, 16 runs (3 to 147 atoms): 158 to 2,418 s each on 16 vCPUs (AMD EPYC, Intel Xeon).", "r²SCAN+rVV10 relaxation of the film alone, in VASP, 8 runs (144 atoms): 234 to 824 s each on 16 vCPUs (AMD EPYC, Intel Xeon).", "the search for sites and paths with the learned potential PET-MAD-S 1.6, 5 runs (147 atoms): 10,507 to 10,861 s each on 16 vCPUs (AMD EPYC).", "r²SCAN+rVV10 relaxation of the gas at a site, in VASP, 20 runs (147 atoms): 199 to 750 s each on 16 vCPUs (AMD EPYC, Intel Xeon).", "r²SCAN+rVV10 search for the saddle at a top, in VASP, 61 runs (147 atoms): 364 to 4,085 s each on 16 vCPUs (AMD EPYC, Intel Xeon).", "r²SCAN+rVV10 relaxations from both sides of the highest top, in VASP, 5 runs (147 atoms): 916 to 1,912 s each on 16 vCPUs (AMD EPYC).", "single points in r²SCAN+rVV10, in VASP, 10 runs (144 atoms): 279 to 610 s each on 16 vCPUs (AMD EPYC, Intel Xeon).", "r²SCAN+rVV10 vibrations of the gas in the held film, in VASP, 10 runs (147 atoms): 808 to 1,686 s each on 16 vCPUs (AMD EPYC, Intel Xeon)."]}